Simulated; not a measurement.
{"molecule": "IF6", "what": "The cross section and rate for the ionisation of iodine hexafluoride by electrons, with its polarisability, in the gas", "formula": "F6I", "about": "Each species is calculated as one molecule in vacuum, in its lowest form found. Molecules are chosen to fill series, and some have never been made.", "series": ["The ions of MF6, in the gas", "The ions of IFₙ, in the gas"], "method": {"structure": "The lowest form found of the neutral, a doublet, from starts that the learned potential OrbMol-v2 proposed. It was relaxed in ωB97X-D3(BJ), in PySCF.", "cross_section": "The binary-encounter-Bethe (BEB) model of Kim and Rudd (Phys. Rev. A 50, 3954), a formula with no fitted constant, on the binding and kinetic energies of Hartree–Fock orbitals from PySCF 2.15.1. Those are in def2-TZVP. The level with the largest share (93%) of the orbital that ωB97X-D3(BJ)'s ion lacks is moved to ωB97M-V's vertical ionisation energy, as is any that lies above that, and the others keep Hartree–Fock's energies, which are often too deep. The rates depend strongly on those levels, so they're rougher than the peak. It's the total over all the ions that a collision gives, but leaves out excitation followed by autoionisation. Orbitals of like energies are listed together. Atoms beyond Ne have that basis uncontracted, and SBKJC core potentials, after Huo and Kim (Chem. Phys. Lett. 319, 576). Ionisation from those cores is left out.", "on_G₀W₀'s_levels": "The same sum, on ωB97X-D3(BJ)'s orbitals in that basis, with their binding energies from PySCF's G₀W₀ (density-fitted, by analytic continuation), and with no level moved. Each estimates a band of the photoelectron spectrum, without spin–orbit coupling, though beyond about 20 eV a real band often breaks up into satellites. Levels that DFT puts deeper than 40 eV only keep DFT's energies, and are marked so. A level's make-up is Löwdin's, in the free atoms' orbitals. Each spin has levels of its own, which only roughly stand for the ion's multiplets.", "dipole_and_polarisability": "ωB97M-V without its VV10 term, in PySCF, with all electrons in x2c-TZVPPall and diffuse functions. The polarisability is the electronic part alone, from the dipole in small static fields."}, "checks_against_measurements": ["On 13 measured peak cross sections of main-group molecules (etchants, CO2 and halides of Si, Ga, Ge and Sn), BEB on Hartree–Fock's levels is off by a mean of 1.54 Å² (20.6%), and it misses the limits that were set beforehand (20% in values, 50% in their differences, and 85% of those with the right sign). Its mean signed error is -9.8%, and its largest is 3.71 Å². Its differences between related molecules are 38% off, and 10 of the 11 that are clearly not zero have the right sign. On those 13, BEB on G₀W₀'s levels is off by 22.7%, and misses the limits too. On 7 more (alcohols, oxides of nitrogen and C2H2), which are too few to judge, the two are off by 12.5% and 20.6%, or 16.1% and 19.5% with a rough value for SiMe4.", "The rates, and the cross sections away from the peak, aren't checked.", "On 240 measured photoelectron bands up to 20 eV, of 50 small closed-shell molecules with no metal (matched in order), G₀W₀ is off by a mean of 0.24 eV (1.6%) and at most 1.0 eV, which passes the limit of 3% that was set beforehand. On 58 measured first bands of closed shells, many with heavy atoms, G₀W₀ is off by a mean of 0.15 eV (1.3%) and at most 0.5 eV, which passes the limit of 3% that was set beforehand. Radicals' aren't checked.", "On 16 measured polarisabilities (of hydrides, halides, three metallocenes and OsO4), ωB97M-V is off by a mean of 0.31 Å³ (3.6%), which passes the limit of 6% that was set beforehand, as do its trends. It had no case like this one, so this counts as unchecked."], "doubts": ["Some of these results are doubtful; see the notes after them."], "vertical_ionisation_energy_eV": {"ωB97M-V": 11.11, "PBE0-D3(BJ)": 11.21, "r²SCAN-D4": 11.0, "B2GP-PLYP-D3(BJ)": 11.04, "CCSD(T)": 10.69}, "Hartree–Fock_orbitals_[binding_eV,kinetic_eV,electrons]": [[12.1, 86.9, 1, "moved to the ionisation energy"], [17.6, 79.7, 2], [18.8, 88.4, 9], [19.5, 86.0, 6], [19.8, 85.9, 3], [20.5, 86.0, 2], [20.6, 77.4, 6], [22.4, 62.5, 3], [23.7, 69.4, 3], [28.9, 52.3, 1], [30.0, 52.6, 1], [44.2, 103.2, 5], [45.2, 105.4, 5], [46.4, 86.8, 2], [717.6, 1013.5, 12]], "BEB_cross_section_Å²": {"12 eV": 0.0228, "15 eV": 0.104, "20 eV": 0.374, "30 eV": 2.78, "50 eV": 5.97, "70 eV": 7.52, "100 eV": 8.38, "200 eV": 8.02, "500 eV": 5.46, "1000 eV": 3.52}, "its_peak": {"eV": 126, "Å²": 8.53}, "BEB_rate_coefficient_for_Maxwellian_electrons_m³_per_s": {"kT = 2 eV": {"value": 1.7e-17, "with_the_methods'_highest_and_lowest_ionisation_energies": [1.7e-17, 2.2e-17]}, "kT = 3 eV": {"value": 2.3e-16, "with_the_methods'_highest_and_lowest_ionisation_energies": [2.2e-16, 2.5e-16]}, "kT = 5 eV": {"value": 2.8e-15, "with_the_methods'_highest_and_lowest_ionisation_energies": [2.7e-15, 2.9e-15]}, "kT = 10 eV": {"value": 2.7e-14, "with_the_methods'_highest_and_lowest_ionisation_energies": [2.7e-14, 2.7e-14]}}, "on_G₀W₀'s_levels": {"G₀W₀_levels_[binding_eV,kinetic_eV,electrons,make-up]": [[11.0, 94.1, 1, "66% F 2p, 32% I 5s"], [15.9, 92.7, 6, "100% F 2p"], [16.5, 86.5, 11, "99% F 2p"], [16.8, 86.3, 3, "98% F 2p"], [17.5, 87.8, 2, "98% F 2p"], [17.6, 76.3, 6, "98% F 2p"], [20.1, 63.7, 3, "68% F 2p, 23% I 5p"], [20.5, 67.2, 3, "71% F 2p, 20% I 5p"], [26.0, 58.4, 2, "42% I 5s, 30% F 2p"], [37.4, 105.6, 7, "93% F 2s"], [38.3, 102.2, 3, "86% F 2s"], [39.6, 79.4, 2, "72% F 2s, 24% I 5s"], [675.5, 1012.9, 12, "100% F 1s", "DFT's"]], "BEB_cross_section_Å²": {"12 eV": 0.0244, "15 eV": 0.102, "20 eV": 1.2, "30 eV": 4.44, "50 eV": 8.16, "70 eV": 9.81, "100 eV": 10.6, "200 eV": 9.84, "500 eV": 6.56, "1000 eV": 4.19}, "its_peak": {"eV": 115, "Å²": 10.7}, "BEB_rate_coefficient_for_Maxwellian_electrons_m³_per_s": {"kT = 2 eV": 2.9e-17, "kT = 3 eV": 4.3e-16, "kT = 5 eV": 5e-15, "kT = 10 eV": 4.2e-14}, "agreement": "Its first level, at 11.01 eV, is 1% below ωB97M-V's vertical ionisation energy without its spin–orbit shift. Its peak is 25% above that on Hartree–Fock's levels, and its rate at kT = 3 eV is 92% above theirs."}, "in_ωB97M-V": {"dipole_moment_D": 0.0, "mean_polarisability_Å³": 7.36}, "atoms_in_ωB97X-D3(BJ)_Å": "I 0.000 0.000 0.000; F 0.761 -1.566 0.729; F -1.614 -0.929 -0.313; F 1.613 0.930 0.313; F 0.618 -0.494 -1.714; F -0.619 0.494 1.714; F -0.762 1.566 -0.729", "notes_on_the_results": {"doubts": ["ωB97M-V is 0.42 eV from CCSD(T) for the vertical ionisation energy, so the main value is unsure."]}, "run_times": ["ωB97X-D3(BJ) relaxations of a neutral species, with its vibrations, and its single points in four functionals and with spin–orbit coupling, and its ions at that structure, its Hartree–Fock orbitals and its dipole in small fields, in PySCF (7 atoms): 564 s on 8 vCPUs (AMD EPYC).", "ωB97X-D3(BJ) single points of a neutral and its cation, with the neutral's Hartree–Fock orbitals and G0W0 levels, in PySCF (7 atoms): 133 s on 4 vCPUs (AMD EPYC)."]}